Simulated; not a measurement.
{"formula": "Ag3TaTe4", "space_group": "P-43m", "property": "electric field gradients and quadrupole couplings", "method": {"name": "r²SCAN+rVV10", "program": "dft", "known_error": "In our tests on 74 crystals, 83 quadrupole couplings of various elements lay typically 10% from the measured ones, and within 25% four times in five, though small ones can be far off."}, "notes": ["The gradients are for atoms at rest. Vzz is the tensor's principal value of largest size.", "Spin–orbit coupling is left out, which can move the gradients at and beside Ta and Te. In our tests it moved some heavy elements' by next to nothing, and Bi's in Bi₂Se₃ by over half.", "The remaining notes are on the crystal's structure and ground state.", "r²SCAN+rVV10 puts Cu's and Ag's filled d levels too high, so such a compound's gap is typically 0.6 to 1.1 eV too narrow, and can close.", "With spin–orbit coupling a gap in r²SCAN+rVV10 is usually too narrow, so it needn't be nearer the real one than the gap without."], "values": {"sites": {"Ag": {"Vzz_1e21_V_per_m2": -4.11, "asymmetry": 0.0, "Vzz_axis": "along ⟨100⟩"}, "Ta": {"Vzz_1e21_V_per_m2": 0.0}, "Te": {"Vzz_1e21_V_per_m2": -6.58, "asymmetry": 0.0}}}, "structure": {"cell": {"a": 6.352}, "sites": [["Ag", "3c", 0, 0.5, 0.5], ["Ta", "1b", 0.5, 0.5, 0.5], ["Te", "4e", 0.2548, 0.2548, 0.2548]], "relaxed_in": "r²SCAN+rVV10", "starting_structure": "a calculated one, made by putting other elements into a structure from the Materials Project or the Crystallography Open Database and relaxing it with the learned potential PET-OMat"}, "ground_state": {"method": "r²SCAN+rVV10", "program": "dft", "energy_above_hull_meV_per_atom": 0, "magnetic_order": "none"}, "notes_on_the_results": {"notes": ["Among the atoms of Ag, Vzz lies along 3 different directions.", "By Löwdin's projections, Ag's d orbitals hold 9.83 electrons, and dxy + dx²−y² − (dxz + dyz)/2 − dz² is +0.02, with z along the axis of Vzz. These counts move charge from anions to cations, so they compare only between sites with like neighbours, and to about 0.03 electron. A positive imbalance makes Vzz more positive, but uneven p orbitals, which aren't counted, often outweigh it.", "The remaining notes are on the crystal's structure and ground state.", "The crystal's relaxation began in space group Cmm2 with 8 atoms in the primitive cell, and ended within 0.03 Å of the higher symmetry of space group P-43m."]}, "run_times": {"this_property": ["r²SCAN+rVV10 single point with electric field gradients (8 atoms, 144 k-points): 28 s on 4 vCPUs (AMD EPYC).", "r²SCAN+rVV10 single point (8 atoms, 144 k-points): 33 s on 4 vCPUs (AMD EPYC).", "Together these used 4.1 vCPU-minutes."]}}